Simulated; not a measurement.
{"formula": "PaON", "space_group": "F-43m", "property": "spin–orbit splittings at the band edges", "method": {"name": "r²SCAN with spin–orbit coupling", "program": "dft", "known_error": "In our tests on 11 semiconductors with no atom heavier than tellurium, r²SCAN's split-off energies were typically 5% under the measured ones (in Carrier and Wei, arXiv:cond-mat/0403409), while its gaps are usually too narrow, and its spin splittings have had only one test against measurement (Sakano et al., arXiv:1205.3005)."}, "notes": ["The bands, and so the gap, were made self-consistent with spin–orbit coupling, with no atom moved.", "Coordinates of k are in the reciprocal axes of the conventional cell.", "The remaining notes are on the crystal's structure and ground state.", "Few compounds of Pa have been made, so a missing competing phase is likelier than usual.", "Where empty 5f levels set the gap, that in r²SCAN can be far narrower than a hybrid functional's, and we haven't tested it against measurement.", "With spin–orbit coupling a gap in r²SCAN is usually too narrow, so it needn't be nearer the real one than the gap without."], "caution": "The crystal's structure or ground state is in some doubt; see the notes after the results.", "values": {"r²SCAN_gap_without_the_coupling_eV": 2.41, "r²SCAN_gap_with_the_coupling_eV": 2.21, "valence_top_at": "near k = (0.58, 0.57, 0)", "conduction_bottom_at": "L", "valence_spin_splitting_meV": 290, "conduction_spin_splitting_meV": 0, "conduction_spin_splitting_coefficient_α_eV_Å": "under 0.05"}, "structure": {"cell": {"a": 5.4}, "sites": [["Pa", "4a", 0, 0, 0], ["O", "4c", 0.25, 0.25, 0.25], ["N", "4d", 0.75, 0.75, 0.75]], "relaxed_in": "r²SCAN", "starting_structure": "a calculated one from the Alexandria database"}, "ground_state": {"method": "r²SCAN", "program": "dft", "energy_above_hull_meV_per_atom": 14, "magnetic_order": "none"}, "notes_on_the_results": {"notes": ["Without the coupling, neither edge is a threefold level that lies clear of the other bands, so no split-off energy is given.", "Spins at the valence edge: the band's two branches lie 287 meV apart. The edge is a valley away from the k-points at which time reversal makes them meet, so it has no linear coefficient. Of such points the band comes nearest to the edge at X, 318 meV lower, near which its branches part by 2αk, with α of 0.11 eV Å across [1 0 0] and next to nothing along it.", "Spins at the conduction edge: the band's two branches lie within 1 meV of each other. Near L they have no splitting that is linear in k, or one with a coefficient under 0.05 eV Å. The fit gives about 0.026, which is too small to be resolved here.", "The remaining notes are on the crystal's structure and ground state.", "The crystal lies 14 meV per atom above another structure of this formula, one from Alexandria in space group Pnma."]}, "run_times": {"this_property": ["r²SCAN+SOC single point with band energies (3 atoms, 6×6×6 k-mesh, with a search for the band edges over many further k-points): 9 s on 4 vCPUs (Intel Xeon)."]}}